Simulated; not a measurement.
{"formula": "La2Rh2Sb", "space_group": "Immm", "property": "relaxed structure and formation energy", "method": {"name": "r²SCAN", "program": "dft", "known_error": "On compounds other than oxides and halides in our tests, it missed measured formation enthalpies by 0.06 eV per atom and volumes by 1.6% on average. Its competing phases and elements may have used any of our builds. Put on one zero, their energies agreed within 0.13 meV per atom in nine of ten, but about one magnetic run in fifty ended in another state."}, "notes": ["A learned potential took the relaxation's first steps, and DFT finished it. No distortion of lower symmetry was looked for, except any that an order of spins or orbitals brings, so the crystal may be unstable against one.", "The values with spin–orbit coupling rest on a further run, with no atom moved. All the others leave it out.", "The hull is built from a list of measured and predicted phases of these elements, in the same method. Most of those were relaxed by a learned potential and then loosely by DFT, which in a few left the potential's cell as it was.", "In our tests the cohesive energies of 22 transition metals missed by 0.4 eV per atom on average, and a compound carries its elements' errors in proportion.", "The states at the Fermi level are averaged over about 0.1 eV.", "The formation energy is relative to double hcp La, fcc Rh and rhombohedral Sb.", "Our list of phases has no other structure of this formula, so none was compared."], "values": {"formation_energy_eV_per_atom": -0.984, "energy_above_hull_meV_per_atom": 68, "cohesive_energy_eV_per_atom": 5.24, "band_gap_eV": 0.0, "states_at_fermi_level_per_eV_per_atom": 0.45, "unenhanced_sommerfeld_coefficient_mJ_per_K2_per_mol_of_atoms": 1.07, "density_g_per_cm3": 8.63, "volume_Å3_per_atom": 23.29, "magnetic_order": "none", "formation_energy_with_spin_orbit_eV_per_atom": -0.982, "band_gap_with_spin_orbit_eV": 0.0, "states_at_fermi_level_with_spin_orbit_per_eV_per_atom": 0.45, "dimensions_of_bonding": 3, "is_polar": false, "nearest_neighbours_Å": {"Rh–Rh": 2.77, "Rh–Sb": 2.79, "La–Rh": 2.97}, "neighbours": {"La": "6 Rh (2 at 2.97 and 4 at 3.21 Å), 4 Sb (2 at 3.41 and 2 at 3.44 Å) and 5 La (1 at 3.52 and 4 at 3.83 Å)", "Rh": "2 Rh at 2.77 and 3.16 Å, 2 Sb at 2.79 Å and 6 La (2 at 2.97 and 4 at 3.21 Å)", "Sb": "4 Rh at 2.79 Å and 8 La (4 at 3.41 and 4 at 3.44 Å) [distorted icosahedron]"}, "lowest_mixture_of_other_formulas": [{"formula": "LaRh2", "space_group": "Fd-3m", "share_of_atoms": 0.6, "formation_energy_eV_per_atom": -0.731, "structure_is_from": "the Materials Project"}, {"formula": "LaSb", "space_group": "Fm-3m", "share_of_atoms": 0.4, "formation_energy_eV_per_atom": -1.534, "structure_is_from": "the Materials Project"}], "energy_above_that_mixture_meV_per_atom": 68}, "structure": {"cell": {"a": 4.604, "b": 5.921, "c": 8.546}, "sites": [["La", "4i", 0, 0, 0.2941], ["Rh", "4g", 0, 0.2665, 0], ["Sb", "2b", 0, 0.5, 0.5]], "relaxed_in": "r²SCAN", "before_relaxation": {"source": "a calculated one from the Alexandria database", "space_group": "Immm", "cell": {"a": 4.613, "b": 5.944, "c": 8.571}, "sites": [["La", "4i", 0, 0, 0.2947], ["Rh", "4g", 0, 0.2662, 0], ["Sb", "2b", 0, 0.5, 0.5]]}}, "notes_on_the_results": {"notes": ["The relaxed crystal is itself among the listed phases, one from Alexandria.", "No lower state came from starting with parallel spins."]}, "run_times": {"relaxation_and_ground_state": ["The learned potential PET-MAD, first guess at the structure, which DFT may not use (5 atoms): 10 s on 4 vCPUs (Intel Xeon).", "r²SCAN single point, 5 runs (5 atoms): from 8 s (72 k-points, spin-polarised) to 15 s (756 k-points) on 4 vCPUs (AMD EPYC), summing to 56 s.", "r²SCAN relaxation (5 atoms, 384 k-points, 8 steps): 25 s on 4 vCPUs (AMD EPYC).", "r²SCAN single point with band energies (5 atoms, 576 k-points, bands at 300 k-points): 22 s on 4 vCPUs (AMD EPYC).", "r²SCAN single point with density of states (5 atoms, 256 k-points, 2,048-point k-mesh for the density of states): 16 s on 4 vCPUs (AMD EPYC).", "r²SCAN+SOC single point with density of states (5 atoms, 256 k-points, 2,048-point k-mesh for the density of states): 26 s on 16 vCPUs (AMD EPYC).", "Together these used 16 vCPU-minutes."]}}